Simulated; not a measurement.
{"formula": "Ti5Mn4Au", "space_group": "P4/mmm", "property": "pair of antisites", "of": {"defect": "Au and Mn on each other's sites", "charge": 0}, "method": {"name": "r²SCAN supercell, relaxed in a fixed cell", "program": "dft", "known_error": "It wasn't checked against measurement; in our tests larger cells changed it by up to 0.52 eV, and may change it by more where the two atoms aren't neighbours or leave their sites."}, "notes": ["Two nearby atoms of unlike elements, from among Au, Mn and Ti, were exchanged in a ferrimagnetic supercell of 100 atoms that repeats every 9.6 Å, and all atoms were relaxed in the fixed cell.", "An element's sites are numbered in the order in which the structure lists them.", "The values leave out spin–orbit coupling.", "The remaining notes are on the crystal's structure and ground state.", "r²SCAN can give a metal moments that are too large, or that the real one lacks, and can choose the wrong order."], "caution": "The crystal's structure or ground state is in some doubt; see the notes after the results.", "values": {"energy_to_exchange_two_nearby_atoms_eV": 0.29}, "structure": {"cell": {"a": 3.022, "c": 15.593}, "sites": [["Ti", "1a", 0, 0, 0], ["Ti", "2g", 0, 0, 0.1983], ["Ti", "2g", 0, 0, 0.3803], ["Mn", "2h", 0.5, 0.5, 0.0966], ["Mn", "2h", 0.5, 0.5, 0.2939], ["Au", "1d", 0.5, 0.5, 0.5]], "relaxed_in": "r²SCAN", "starting_structure": "a calculated one from the Alexandria database"}, "ground_state": {"method": "r²SCAN", "program": "dft", "energy_above_hull_meV_per_atom": 24, "magnetic_order": "ferrimagnetic", "kind_of_order_is_decided_in_this_method": false}, "notes_on_the_results": {"notes": ["The cheapest pair is Au–Mn1 (6.29 Å), whose exchange takes 0.29 eV.", "The mean distance to the atoms that were nearest to each site goes from 2.90 to 2.80 Å with Mn on Au's site (8 Ti and 4 Au, which end at 2.70 to 2.99 Å) and from 2.64 to 2.75 Å with Au on Mn1's site (8 Ti).", "The exchanged atoms' moments: Mn +0.4 μB, against +2.3 on its own site. Each is counted in a sphere whose size follows the atom's shortest bond, so part of a change can come from that. It changes the crystal's net moment by −1.19 μB.", "A learned potential (PET-OMat) gave DFT its first guesses, and found no other low minimum by pushing the atoms around this pair, leaving aside any in which it goes back. Also relaxed: Au–Mn1 (6.98 Å), 0.01 eV higher. Further pairs were relaxed only with that potential, which puts Mn1–Ti1 (2.61 Å), Au–Mn2 (3.21 Å), Mn1–Ti2 (2.66 Å) and 6 more higher, though it can misrank them.", "The remaining notes are on the crystal's structure and ground state.", "The magnetic order is undecided, since the lowest states are too close to rank with confidence."]}, "run_times": {"this_property": ["The learned potential PET-OMat, relaxations of a supercell with an antisite pair (100 atoms, 11 defect positions): 25 s on 16 vCPUs (Intel Xeon).", "r²SCAN relaxation in a fixed cell, 3 runs (100 atoms, 12 k-points, spin-polarised): from 9.8 min (8 steps) to 39 min (7 steps) on 16 vCPUs, summing to 63 min.", "r²SCAN single point, 5 runs (spin-polarised): from 1.7 min (10 atoms, 1,080 k-points) to 11 min (100 atoms, 12 k-points) on 16 vCPUs, summing to 24 min.", "r²SCAN single point (10 atoms, 120 k-points, spin-polarised): 50 s on 4 vCPUs (Intel Xeon).", "r²SCAN single point, 2 runs (100 atoms, 108 k-points, spin-polarised): 25 to 26 min each on 32 vCPUs (Intel Xeon).", "Together these used 51 vCPU-hours.", "Its runs, timed or not, include those on the perfect crystal."]}}